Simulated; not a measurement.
{"what": "One Xe atom of 4 eV hits bare Pt(111), at 45° from the normal, as an ion from a plasma would", "aimed_at": "point 17 of an evenly scattered sequence, travelling at 124° from the x axis", "series": "Other records change one of the energy, the projectile, the angle, the aim and the surface.", "method": "Born–Oppenheimer dynamics on r²SCAN forces from plane-wave PAW DFT in VASP, at a cutoff of 400 eV, with the PAW files Pt and Xe_GW, the Γ point, Gaussian smearing of 0.2 eV and no dipole correction. Our script moved the atoms by velocity Verlet, with a varying time step. The slab was relaxed in r²SCAN, to forces of 0.02 eV/Å, and starts at rest, with no thermal or zero-point motion. The Xe arrives as a neutral atom with 4 eV far from the surface, and stands for an ion that has been neutralised on its way in. The atoms at the slab's back are on weak springs, with friction and a mass of at least 16 daltons, so that they take up the shock as a deep solid would. Atoms over 5.5 Å to the side of the first contact have a weaker friction, which takes up what would have spread sideways, unless the projectile has touched them or they're off their sites. Spin-polarised states are tried as atoms come loose, but only for H and for those with two or more unpaired electrons when free, and not always for fast ones, which can be taken out from 1 Å beyond a bond's length. If a trial's state is lower, and the atom or group that gains the moment is loose, that gets the difference back as motion, having been pulled back by too high a state. Otherwise the difference is lost. Whatever comes clear of the slab is taken out of the cell, and its energy is corrected for the rest of its way by calculating it and the slab apart. The run ends 60 fs after the last atom had 1 eV or was on its way out, or at a limit of time or steps. It goes on for up to 510 fs after the hardest collision while a halogen, or a projectile heavier than He, is driven in and most of the energy is potential, since it may then rebound. If a bond has changed, an atom other than H is over 2 Å from its place, or the slab has gained or lost an atom, it's then relaxed with its back held, which is a sudden quench.", "surface": "The slab was cut from the bulk crystal, with 5 atomic layers. The lowest 2 are held at the bulk's places. For this impact it was repeated sideways, to 2.33 times the area. The cell is Pt₁₄₀, over 187 Å², and 9.0 Å thick. Here only 28 atoms count as its back, and the rest are free.", "known_errors": "This is one trajectory, and no yield or mean. The first collision changes smoothly with the aim and the energy, but what leaves and what damage stays can change wholly with a shift of a few tenths of an Å, as a real surface's vibrations would bring. The surface is undamaged, where one under a plasma is soon disordered. The electrons stay in their ground state, so an ion's neutralisation energy and any heating of the electrons are left out. The usual cells' sizes and frictions were tested with the learned potential NEP89 and a ZBL repulsion, on 780 impacts of Ar at 25 to 75 eV on 13 surfaces, against cells of about 800 to 1,500 atoms, which for the amorphous ones were wider but no deeper. The projectile's fate was the same in 97%, and the energy that it kept differed by a mean 0.4% of the impact's. Where either cell lost an atom off its top, both lost as many in about 70%. The counts of broken bonds differed by 28% of their mean. In r²SCAN this method passed our check against measured scattering and trapping of noble gases on Pt and W, which doesn't test damage or sputtering. For Xe of 4 to 14 eV on Pt(111), the 89 of 96 trajectories that left at the measured angles lost a mean 47% of their energy, against 53% measured at 800 K (Rettner, Barker and Bethune, Phys. Rev. Lett. 67, 2183 (1991), read off a later replot). Their mean error was 11% of the loss, and 34% of its larger changes, of which 94% had the right sign. That met the mark that we had set beforehand. Of He atoms of 8, 15 and 25 eV on W(100), in a narrower cell of 64 atoms with the c(2×2) reconstruction, 0 of 32, 4 of 32, 9 of 32 weren't reflected, which a thin slab and a short run overstate, against 1%, 6%, 20% measured (van Gorkum and Kornelsen, Radiat. Eff. 52, 25 (1980)). That met the mark that we had set beforehand.", "depths": "Depths count down from the host's top, which is the highest atom of its own elements in the slab at rest, outside any loose molecule, and are negative above that. Bonds are judged by distance.", "first_atoms_near_the_line_of_flight_in_r²SCAN": [{"atom": "Pt", "depth_Å": 0.0, "off_the_line_by_Å": 0.97, "bonded_to": "9 Pt", "its_shortest_bond_Å": 2.77, "Bader_charge_e": -0.05}, {"atom": "Pt", "depth_Å": 0.0, "off_the_line_by_Å": 1.34, "bonded_to": "9 Pt", "its_shortest_bond_Å": 2.77, "Bader_charge_e": -0.05}, {"atom": "Pt", "depth_Å": 2.33, "off_the_line_by_Å": 1.24, "bonded_to": "12 Pt", "its_shortest_bond_Å": 2.78, "Bader_charge_e": 0.04}, {"atom": "Pt", "depth_Å": 2.33, "off_the_line_by_Å": 1.04, "bonded_to": "12 Pt", "its_shortest_bond_Å": 2.77, "Bader_charge_e": 0.04}], "outcome_in_r²SCAN": "The Xe is reflected, and keeps 2.52 eV (63.0% of its energy). Nothing else leaves within 455 fs. No bond is left broken or new.", "the_trajectory_in_r²SCAN": {"fs": 455, "steps": 81, "the_projectile's_greatest_depth_Å": -1.98, "its_closest_approaches_Å": {"Pt": 2.4}, "what_came_clear": [{"what": "Xe", "through": "the top", "clear_after_fs": 395, "kinetic_energy_far_away_eV": 2.52, "degrees_from_the_normal": 52, "turned_by_degrees": 83, "cost_of_the_rest_of_its_way_when_taken_out_eV": 0.04}], "greatest_kinetic_energy_of_one_of_the_slab's_atoms_eV": {"Pt": {"in_the_trajectory": 0.33, "from_a_head-on_collision_of_two_free_atoms": 3.85}}, "where_the_energy_is_at_the_end_eV": {"the_motion_of_all_that_left": 2.52, "the_motion_of_all_that_stayed": 0.44, "potential_energy": 0.7, "taken_up_by_friction": 0.33, "lost_by_the_total's_error": 0.01}, "some_steps": {"columns": ["fs", "the projectile's depth, Å", "its kinetic energy, eV", "its nearest atom, Å", "the slab's kinetic energy, eV", "the potential energy, eV"], "rows": [[1.3, -4.28, 4.06, "Pt 4.43", 0.0, -0.06], [27.2, -3.83, 4.1, "Pt 3.90", 0.0, -0.1], [53.6, -3.36, 4.13, "Pt 3.39", 0.0, -0.13], [80.1, -2.9, 4.05, "Pt 2.93", 0.0, -0.05], [107.2, -2.45, 3.53, "Pt 2.57", 0.02, 0.44], [136.8, -2.09, 2.57, "Pt 2.50", 0.18, 1.24], [166.8, -1.98, 1.92, "Pt 2.40", 0.52, 1.56], [172.8, -1.99, 1.89, "Pt 2.41", 0.58, 1.52], [244.8, -2.68, 2.59, "Pt 3.25", 0.46, 0.93], [280.8, -3.13, 2.65, "Pt 3.55", 0.39, 0.91], [316.8, -3.59, 2.63, "Pt 3.83", 0.54, 0.73], [388.8, -4.48, 2.56, "Pt 4.68", 0.83, 0.41], [430.8, null, null, null, 0.57, 0.63]]}}, "the_hardest_collision": {"about": "The step with the greatest force on the projectile, before anything had left. Its potential energy counts from the slab at rest and the projectile far away, and is a single point in each method on r²SCAN's structures. ", "fs": 166.8, "depth_Å": -1.98, "nearest_atom": "Pt", "distance_Å": 2.4, "r²SCAN_force_eV_per_Å": 4.6, "the_projectile's_kinetic_energy_eV": 1.92, "potential_energy_eV": {"r²SCAN": 1.56, "r²SCAN+rVV10": 1.23, "PBEsol": 1.04, "RPBE": 2.37}, "the_methods'_spread": "1.33 eV, which is 33% of the impact's energy"}, "starting_structure": {"about": "36 atoms at and beneath the first contact, relaxed in r²SCAN. All places are in Cartesian Å, with x and y from the aim, and z from the host's top. The line of flight crosses x = y = 0 at z = 2.00.", "cell": [[14.422, 2.776, 0.0], [-9.615, 11.102, 0.0], [0.0, 0.0, 23.0]], "atoms": ["Pt 0.98 -0.77 0.00", "Pt 0.98 -3.55 0.00", "Pt -1.42 0.61 0.00", "Pt 3.39 -2.16 0.00", "Pt 3.38 -4.94 0.00", "Pt -1.42 3.39 0.00", "Pt 3.38 3.39 0.00", "Pt -3.83 -3.55 0.00", "Pt -3.83 2.00 0.00", "Pt -1.42 -2.16 0.00", "Pt 0.98 2.00 0.00", "Pt 3.38 0.61 0.00", "Pt -1.42 -4.93 0.00", "Pt -3.83 -0.77 0.00", "Pt 5.79 -0.77 0.00", "Pt 0.98 -6.33 0.00", "Pt 5.79 -3.55 0.00", "Pt 0.98 4.78 0.00", "Pt 0.18 -2.16 -2.33", "Pt 0.18 0.62 -2.33", "Pt 2.58 -0.77 -2.33", "Pt -2.22 -0.77 -2.33", "Pt 2.58 -3.55 -2.33", "Pt 2.58 2.00 -2.33", "Pt -2.22 -3.55 -2.33", "Pt 0.18 -4.94 -2.33", "Pt -2.22 2.01 -2.33", "Pt 0.18 3.39 -2.33", "Pt 4.99 -2.16 -2.33", "Pt 4.99 0.62 -2.33", "Pt -0.62 -0.77 -4.62", "Pt 1.78 -2.16 -4.62", "Pt 1.78 0.62 -4.62", "Pt -0.62 -3.54 -4.63", "Pt -0.62 2.01 -4.62", "Pt 4.19 -0.77 -4.62"]}, "run_times": ["r²SCAN relaxation in VASP (140 atoms): 4,048 s on 32 vCPUs (AMD EPYC).", "single points of a free atom or molecule in VASP, in several spin states (r²SCAN) (1 atoms): 139 s on 16 vCPUs (AMD EPYC).", "a leg of a r²SCAN trajectory in VASP (141 atoms): 11,560 s on 32 vCPUs (Intel Xeon).", "single points in VASP (r²SCAN, r²SCAN+rVV10, PBEsol, RPBE), 2 runs (140 to 141 atoms): 1,139 to 1,252 s each on 32 vCPUs (AMD EPYC, Intel Xeon).", "single points of a free atom or molecule in VASP, in several spin states (r²SCAN, r²SCAN+rVV10, PBEsol, RPBE) (1 atoms): 111 s on 16 vCPUs (AMD EPYC).", "r²SCAN single point in VASP, with Bader's charges by critic2 (140 atoms): 1,088 s on 32 vCPUs (Intel Xeon)."]}